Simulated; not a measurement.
{"formula": "V14Al", "space_group": "P4_2/mnm", "property": "Bader charges", "method": {"name": "r²SCAN, with Bader's analysis of the density", "program": "our DFT code", "known_error": "In our tests on over 100 crystals, our DFT code's and VASP's mean charges of an element differed by 0.01 e in the median, and by about 0.3 e at most, in perchlorates, where our DFT code's match a calculation with all the electrons."}, "notes": ["Sites are numbered by element in the order of the structure's list, and are given only where an element's atoms differ by 0.05 e or more.", "A Bader charge is not an oxidation state: in a salt it's usually smaller, and in an alloy it also counts how the atoms share the space.", "Our own script averages the atoms' charges, and gives any maximum of the density on a bond between two like atoms of a non-metal or metalloid to those atoms.", "Electrons between the atoms, as in an electride, count as an atom's unless the density has a maximum there."], "caution": "The crystal's structure or ground state is in some doubt; see the notes after the results.", "structure": {"cell": {"a": 9.387, "c": 4.669}, "sites": [["V", "4f", 0.3901, 0.3901, 0], ["V", "8i", 0.0698, 0.7379, 0], ["V", "8i", 0.1284, 0.4645, 0], ["V", "8j", 0.1838, 0.1838, 0.2505], ["Al", "2a", 0, 0, 0]], "relaxed_in": "r²SCAN", "starting_structure": "a calculated one from the Open Quantum Materials Database"}, "values": {"mean_charges_e": {"V": 0.03, "Al": -0.38}, "charges_of_unlike_sites_e": {"V1": 0.32, "V2": -0.25, "V3": 0.07, "V4": 0.11}, "mean_basin_volumes_Å3": {"V": 13.6, "Al": 14.6}}, "ground_state": {"method": "r²SCAN", "program": "our DFT code", "energy_above_hull_meV_per_atom": 70, "magnetic_order": "antiferromagnetic"}, "notes_on_the_results": {"notes": ["The remaining notes are on the crystal's structure and ground state.", "DFT often gives a metal weak moments that the real one lacks, so this one's may not be real."]}, "run_times": {"this_property": ["Our DFT code, r²SCAN single point with Bader charges (30 atoms, 216 k-points, spin-polarised): 9.2 min on 16 vCPUs (Intel Xeon)."]}}